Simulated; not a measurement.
{"formula": "Y3Zn11", "space_group": "Immm", "property": "shifts of the vibrations at Γ with pressure", "method": {"name": "harmonic modes at Γ, from force constants by perturbation theory in r²SCAN, in cells with 2% less and more volume, with the shape and atoms relaxed", "program": "The DFT code, with our own scripts for the modes and their slopes", "known_error": "In our only test on a metal, Sb, the slope was nearly twice the measured one, while in 14 insulators without moments, half of 62 measured slopes, all under 10 cm⁻¹ per GPa, were met within 0.4."}, "notes": ["A Grüneisen parameter is −d ln ν/d ln V, and a slope is that times the frequency over the bulk modulus, both at zero pressure and 0 K.", "Under 50 cm⁻¹ neither a Grüneisen parameter nor a slope counts as a value, since a small error in the forces can change them much.", "In our tests, two codes' Grüneisen parameters differed by up to 0.15 for lines above 170 cm⁻¹, and mostly by up to 0.4 for those from 90 to 150, and none under 90 was compared. For a line near 90 cm⁻¹ that pressure softens fast, they were −5.9 and −4.4.", "In our tests on 20 non-magnetic metals in r²SCAN, 1.5 times the k-points along each axis changed the highest line's Grüneisen parameter by 3% or less in 18, and by 10 and 14% in the other two.", "The k-points can move a metal's low modes far: in our tests a denser mesh raised one by half in one metal, and made a large imaginary one real in another."], "caution": "Some of these results are doubtful; see the notes after them.", "structure": {"cell": {"a": 4.33, "b": 8.804, "c": 12.794}, "sites": [["Y", "2a", 0, 0, 0], ["Y", "4i", 0, 0, 0.2936], ["Zn", "2d", 0.5, 0, 0.5], ["Zn", "4h", 0, 0.1829, 0.5], ["Zn", "8l", 0, 0.2815, 0.139], ["Zn", "8l", 0, 0.3598, 0.3428]], "relaxed_in": "r²SCAN", "starting_structure": "a calculated one from the Materials Project"}, "values": {"highest_mode_slope_cm-1_per_GPa": 4.6, "highest_mode_gruneisen_parameter": 1.73, "least_gruneisen_parameter_of_modes_from_50_cm-1": 1.4, "modes": [{"frequency_cm-1": 44, "symmetry": "B2u", "allowed_in": "infrared", "gruneisen_parameter": null, "slope_cm-1_per_GPa": null, "kinetic_energy_and_motion": "Zn 68%, Y 32%"}, {"frequency_cm-1": 66, "symmetry": "Ag", "allowed_in": "Raman", "gruneisen_parameter": 1.7, "slope_cm-1_per_GPa": 1.3, "kinetic_energy_and_motion": "Zn 80%, Y 20%"}, {"frequency_cm-1": 66, "symmetry": "B3u", "allowed_in": "infrared", "gruneisen_parameter": 2.2, "slope_cm-1_per_GPa": 1.8, "kinetic_energy_and_motion": "Zn 90%"}, {"frequency_cm-1": 83, "symmetry": "B3g", "allowed_in": "Raman", "gruneisen_parameter": 1.8, "slope_cm-1_per_GPa": 1.7, "kinetic_energy_and_motion": "Zn 66%, Y 34%"}, {"frequency_cm-1": 90, "symmetry": "B1u", "allowed_in": "infrared", "gruneisen_parameter": 1.6, "slope_cm-1_per_GPa": 1.7, "kinetic_energy_and_motion": "Zn 92%"}, {"frequency_cm-1": 90, "symmetry": "B3g", "allowed_in": "Raman", "gruneisen_parameter": 2.0, "slope_cm-1_per_GPa": 2.1, "kinetic_energy_and_motion": "Zn 91%"}, {"frequency_cm-1": 93, "symmetry": "B2g", "allowed_in": "Raman", "gruneisen_parameter": 1.7, "slope_cm-1_per_GPa": 1.9, "kinetic_energy_and_motion": "Zn 99%"}, {"frequency_cm-1": 96, "symmetry": "B1g", "allowed_in": "Raman", "gruneisen_parameter": 1.8, "slope_cm-1_per_GPa": 2.0, "kinetic_energy_and_motion": "Zn 100%"}, {"frequency_cm-1": 98, "symmetry": "Au", "allowed_in": "neither Raman nor infrared", "gruneisen_parameter": 1.7, "slope_cm-1_per_GPa": 2.0, "kinetic_energy_and_motion": "Zn 100%"}, {"frequency_cm-1": 100, "symmetry": "B2u", "allowed_in": "infrared", "gruneisen_parameter": 2.2, "slope_cm-1_per_GPa": 2.6, "kinetic_energy_and_motion": "Zn 99%"}, {"frequency_cm-1": 102, "symmetry": "Ag", "allowed_in": "Raman", "gruneisen_parameter": 1.8, "slope_cm-1_per_GPa": 2.2, "kinetic_energy_and_motion": "Zn 83%, Y 17%"}, {"frequency_cm-1": 106, "symmetry": "B1g", "allowed_in": "Raman", "gruneisen_parameter": 2.5, "slope_cm-1_per_GPa": 3.1, "kinetic_energy_and_motion": "Zn 100%"}, {"frequency_cm-1": 106, "symmetry": "B3u", "allowed_in": "infrared", "gruneisen_parameter": 1.7, "slope_cm-1_per_GPa": 2.2, "kinetic_energy_and_motion": "Y 86%"}, {"frequency_cm-1": 117, "symmetry": "B3g", "allowed_in": "Raman", "gruneisen_parameter": 1.4, "slope_cm-1_per_GPa": 1.9, "kinetic_energy_and_motion": "Zn 97%"}, {"frequency_cm-1": 123, "symmetry": "B1u", "allowed_in": "infrared", "gruneisen_parameter": 1.9, "slope_cm-1_per_GPa": 2.7, "kinetic_energy_and_motion": "Zn 53%, Y 47%"}, {"frequency_cm-1": 124, "symmetry": "B2u", "allowed_in": "infrared", "gruneisen_parameter": 1.9, "slope_cm-1_per_GPa": 2.8, "kinetic_energy_and_motion": "Zn 77%, Y 23%"}, {"frequency_cm-1": 135, "symmetry": "Ag", "allowed_in": "Raman", "gruneisen_parameter": 1.7, "slope_cm-1_per_GPa": 2.7, "kinetic_energy_and_motion": "Zn 86%"}, {"frequency_cm-1": 135, "symmetry": "B2g", "allowed_in": "Raman", "gruneisen_parameter": 1.8, "slope_cm-1_per_GPa": 2.8, "kinetic_energy_and_motion": "Y 80%, Zn 20%"}, {"frequency_cm-1": 139, "symmetry": "B2u", "allowed_in": "infrared", "gruneisen_parameter": 1.7, "slope_cm-1_per_GPa": 2.9, "kinetic_energy_and_motion": "Zn 54%, Y 46%"}, {"frequency_cm-1": 141, "symmetry": "B1u", "allowed_in": "infrared", "gruneisen_parameter": 2.1, "slope_cm-1_per_GPa": 3.6, "kinetic_energy_and_motion": "Zn 81%, Y 19%"}, {"frequency_cm-1": 142, "symmetry": "B3u", "allowed_in": "infrared", "gruneisen_parameter": 2.7, "slope_cm-1_per_GPa": 4.6, "kinetic_energy_and_motion": "Zn 99%"}, {"frequency_cm-1": 145, "symmetry": "B3g", "allowed_in": "Raman", "gruneisen_parameter": 1.9, "slope_cm-1_per_GPa": 3.3, "kinetic_energy_and_motion": "Zn 100%"}, {"frequency_cm-1": 155, "symmetry": "B1u", "allowed_in": "infrared", "gruneisen_parameter": 2.0, "slope_cm-1_per_GPa": 3.7, "kinetic_energy_and_motion": "Zn 56%, Y 44%"}, {"frequency_cm-1": 158, "symmetry": "Ag", "allowed_in": "Raman", "gruneisen_parameter": 2.0, "slope_cm-1_per_GPa": 3.7, "kinetic_energy_and_motion": "Zn 81%, Y 19%"}, {"frequency_cm-1": 161, "symmetry": "Ag", "allowed_in": "Raman", "gruneisen_parameter": 2.0, "slope_cm-1_per_GPa": 3.9, "kinetic_energy_and_motion": "Zn 71%, Y 29%"}, {"frequency_cm-1": 162, "symmetry": "B2u", "allowed_in": "infrared", "gruneisen_parameter": 2.0, "slope_cm-1_per_GPa": 3.9, "kinetic_energy_and_motion": "Zn 69%, Y 31%"}, {"frequency_cm-1": 164, "symmetry": "B1u", "allowed_in": "infrared", "gruneisen_parameter": 2.0, "slope_cm-1_per_GPa": 3.9, "kinetic_energy_and_motion": "Zn 74%, Y 26%"}, {"frequency_cm-1": 165, "symmetry": "B3g", "allowed_in": "Raman", "gruneisen_parameter": 2.1, "slope_cm-1_per_GPa": 4.1, "kinetic_energy_and_motion": "Y 52%, Zn 48%"}, {"frequency_cm-1": 173, "symmetry": "B2u", "allowed_in": "infrared", "gruneisen_parameter": 1.75, "slope_cm-1_per_GPa": 3.6, "kinetic_energy_and_motion": "Zn 75%, Y 25%"}, {"frequency_cm-1": 176, "symmetry": "B3u", "allowed_in": "infrared", "gruneisen_parameter": 1.83, "slope_cm-1_per_GPa": 3.8, "kinetic_energy_and_motion": "Y 73%, Zn 27%"}, {"frequency_cm-1": 181, "symmetry": "B1u", "allowed_in": "infrared", "gruneisen_parameter": 1.92, "slope_cm-1_per_GPa": 4.1, "kinetic_energy_and_motion": "Zn 72%, Y 28%"}, {"frequency_cm-1": 182, "symmetry": "B2u", "allowed_in": "infrared", "gruneisen_parameter": 2.22, "slope_cm-1_per_GPa": 4.8, "kinetic_energy_and_motion": "Zn 86%"}, {"frequency_cm-1": 193, "symmetry": "B3g", "allowed_in": "Raman", "gruneisen_parameter": 1.73, "slope_cm-1_per_GPa": 4.0, "kinetic_energy_and_motion": "Zn 99%"}, {"frequency_cm-1": 208, "symmetry": "Au", "allowed_in": "neither Raman nor infrared", "gruneisen_parameter": 1.63, "slope_cm-1_per_GPa": 4.0, "kinetic_energy_and_motion": "Zn 100%"}, {"frequency_cm-1": 211, "symmetry": "B1g", "allowed_in": "Raman", "gruneisen_parameter": 1.71, "slope_cm-1_per_GPa": 4.3, "kinetic_energy_and_motion": "Zn 100%"}, {"frequency_cm-1": 214, "symmetry": "B3u", "allowed_in": "infrared", "gruneisen_parameter": 1.69, "slope_cm-1_per_GPa": 4.3, "kinetic_energy_and_motion": "Zn 97%"}, {"frequency_cm-1": 222, "symmetry": "Ag", "allowed_in": "Raman", "gruneisen_parameter": 1.79, "slope_cm-1_per_GPa": 4.7, "kinetic_energy_and_motion": "Zn 99%"}, {"frequency_cm-1": 224, "symmetry": "B1u", "allowed_in": "infrared", "gruneisen_parameter": 1.77, "slope_cm-1_per_GPa": 4.7, "kinetic_energy_and_motion": "Zn 100%"}, {"frequency_cm-1": 224, "symmetry": "B2g", "allowed_in": "Raman", "gruneisen_parameter": 1.73, "slope_cm-1_per_GPa": 4.6, "kinetic_energy_and_motion": "Zn 82%, Y 18%"}], "bulk_modulus_GPa": 84, "percent_change_of_axes_for_1_percent_of_volume": {"a": 0.29, "b": 0.39, "c": 0.32}}, "ground_state": {"method": "r²SCAN", "program": "dft", "energy_above_hull_meV_per_atom": 0, "magnetic_order": "none"}, "notes_on_the_results": {"notes": ["If it's really a metal, free electrons largely hide the infrared lines.", "A separate calculation of its harmonic spectrum, by frozen waves, found no imaginary mode at its own wavevectors."]}, "run_times": {"this_property": ["r²SCAN relaxation in a fixed cell, 8 runs (14 atoms, 400 k-points): from 9 s (1 step) to 36 s (4 steps) on 16 vCPUs, summing to 2.8 min.", "r²SCAN DFPT Γ-point phonons with their ground state, 3 runs (14 atoms, 400 k-points): 29 to 51 min each on 16 vCPUs, summing to 2.0 h.", "Together these used 33 vCPU-hours."]}}